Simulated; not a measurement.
{"formula": "Co2AsP", "space_group": "P2_1/m", "property": "magnetic ground state among collinear orders", "method": {"name": "r²SCAN", "program": "dft", "known_error": "On metals of V to Ni other than oxides and halides in our tests, it told rightly whether a magnet has a net moment or is an antiferromagnet in 82 of 96, made strong magnets' net moments 14% too large on average, and gave moments to 13 of 22 that have no magnetic order. Its competing phases and elements may have used any of our builds. Put on one zero, their energies agreed within 0.13 meV per atom in nine of ten, but about one magnetic run in fifty ended in another state."}, "notes": ["The moments are spins alone, and a site's is that within a sphere whose radius is about 0.4 of its atom's shortest bond.", "A label such as Co1 counts that element's sites, in the structure's order.", "The polarisation is averaged over about 0.1 eV.", "Moments that are too large can reverse the polarisation's sign, as they do in iron.", "r²SCAN puts the magnetic metals Cr, Fe and Co too low in energy beside many of their compounds, so one that has been made can seem unstable, most of all where that element is among its competing phases.", "In our tests r²SCAN made most magnetic metals' net moments too large, a few by over half. A weak moment can be several times too large, and even a large one may not be real."], "caution": "Some of these results are doubtful; see the notes after them.", "values": {"magnetic_order": "ferromagnetic", "kind_of_order_is_decided_in_this_method": true, "net_moment_μB_per_formula_unit": 0.64, "magnetisation_T": 0.15, "site_moments_μB": {"Co1": 0.36, "Co2": 0.33}, "spin_polarisation_at_fermi_level_percent": 48, "list_of_orders": [{"order": "parallel spins", "energy_meV_per_magnetic_atom": 0}, {"order": "spins opposed in half of the Co1–Co1 pairs at 2.73 Å, half of the Co2–Co2 pairs at 3.08 Å, none of the Co1–Co1 pairs at 5.10 Å and all at 5.75 Å", "energy_meV_per_magnetic_atom": 11.2}, {"order": "spins opposed in all of the Co1–Co1 pairs at 2.73 Å, none of the Co2–Co2 pairs at 3.08 Å, none of the Co1–Co1 pairs at 5.10 Å and all at 5.75 Å", "energy_meV_per_magnetic_atom": 11.5}]}, "structure": {"cell": {"a": 5.1, "b": 3.355, "c": 5.745, "beta": 90.14}, "sites": [["Co", "2e", 0.0014, 0.25, 0.3126], ["Co", "2e", 0.4942, 0.25, 0.2245], ["As", "2e", 0.2022, 0.25, 0.9137], ["P", "2e", 0.6994, 0.25, 0.5801]], "relaxed_in": "r²SCAN", "starting_structure": "a calculated one from the Open Quantum Materials Database"}, "ground_state": {"method": "r²SCAN", "program": "dft", "energy_above_hull_meV_per_atom": 63}, "notes_on_the_results": {"notes": ["By their coarse meshes of k-points, the list's energies can be several meV off.", "This is the lowest state found from 26 collinear starts. The list's distances and energies, per Co, are from rougher runs with fewer k-points, on the structure relaxed from parallel spins. With the two compared states relaxed and with the full k-points, the best other state lies 10.5 meV per Co higher. The list leaves out further states, from +12.2 up."]}}